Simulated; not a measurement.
{"formula": "FrCeZnTe3", "space_group": "Cmcm", "property": "electric field gradients and quadrupole couplings", "method": {"name": "r²SCAN+rVV10", "program": "dft", "known_error": "In our tests on 74 crystals, none a known magnet or with a U, 83 quadrupole couplings lay typically 10% from the measured ones, but small ones can be far off, and in four salts with nearly degenerate d orbitals Fe's Mössbauer splittings were mostly 1.6 to 3 times too large."}, "notes": ["The gradients are for atoms at rest. Vzz is the tensor's principal value of largest size. A coupling is the size of eQVzz/h, for the isotope's tabulated quadrupole moment Q (Stone, IAEA, INDC(NDS)-0833, 2021). A site's number counts its element's sites in the structure's order.", "Spin–orbit coupling is left out, which can move the gradients at and beside Ce and Te. In our tests it moved some heavy elements' by next to nothing, and Bi's in Bi₂Se₃ by over half.", "We haven't compared a gradient at Fr with measurement, so the known error doesn't cover it.", "The gradients are those of the magnetic state, whose order, uneven filling of the orbitals or slight distortion can give a site a gradient or an asymmetry that the structure's symmetry forbids. Where it makes a site's atoms differ, the largest is given. An NQR line leaves out the hyperfine field of that order, which would split it.", "The remaining notes are on the crystal's structure and ground state.", "Nearly all the compounds of Fr from which the hull is built are copies of like elements' compounds, so a missing competing phase is likelier than usual.", "r²SCAN leaves the 4f electron of trivalent Ce at the Fermi level, which can make an insulator a metal. A partly filled 4f shell has several states in r²SCAN, and a calculation can end in one that is up to 0.1 eV per atom above the lowest.", "r²SCAN+rVV10 can choose the wrong magnetic order, or give one to a crystal that really has none."], "caution": "Some of these results are doubtful; see the notes after them.", "structure": {"cell": {"a": 4.516, "b": 16.98, "c": 12.034}, "sites": [["Fr", "4c", 0, 0.2588, 0.25], ["Ce", "4a", 0, 0, 0], ["Zn", "4c", 0, 0.541, 0.25], ["Te", "4c", 0, 0.9447, 0.25], ["Te", "8f", 0, 0.3758, 0.5644]], "relaxed_in": "r²SCAN+rVV10", "starting_structure": "a guess, made by putting other elements into another crystal's structure, with its cell estimated from like compounds, by learned potentials and a fit to DFT's volumes"}, "values": {"sites": {"Fr": {"Vzz_1e21_V_per_m2": 7.7, "asymmetry": 0.62}, "Ce": {"Vzz_1e21_V_per_m2": null}, "Zn": {"Vzz_1e21_V_per_m2": -3.26, "asymmetry": 0.3, "Vzz_axis": "along c", "isotope": "67Zn", "quadrupole_coupling_size_MHz": 9.61, "highest_NQR_line_MHz": 2.83}, "Te1": {"Vzz_1e21_V_per_m2": 20.5, "asymmetry": 0.82}, "Te2": {"Vzz_1e21_V_per_m2": 26.3, "asymmetry": 0.08}}}, "ground_state": {"method": "r²SCAN+rVV10", "program": "dft", "energy_above_hull_meV_per_atom": 0, "magnetic_order": "antiferromagnetic", "kind_of_order_is_decided_in_this_method": false}, "notes_on_the_results": {"notes": ["In 10²¹ V/m², Vzz comes out as +3.4 (asymmetry 0.06) at Ce. That isn't given as a value, since the f shell may be partly filled, and this calculation can't be relied on for which of its orbitals are filled.", "Where the asymmetry is near 1, Vzz's sign and axis say little.", "The remaining notes are on the crystal's structure and ground state.", "The magnetic order is undecided, since the states that were compared may fill their orbitals differently.", "Beside the open 4f shell of trivalent Ce, the gap in r²SCAN+rVV10 usually opens at the 4f levels, and one of this size was typically a third of HSE06's in our tests."]}, "run_times": {"this_property": ["r²SCAN+rVV10 single point with electric field gradients (24 atoms, 48 k-points, spin-polarised): 4.9 min on 16 vCPUs (Intel Xeon)."]}}